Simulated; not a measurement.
{"title": "A matched pair for the selective deposition of ZrO₂: Zr(NMe₂)₄, with SiMe₃(NMe₂) as the inhibitor, on TiN(100) and on ZrO₂", "precursor": "Zr(NMe₂)₄ [tetrakis(dimethylamido)zirconium]", "inhibitor": "SiMe₃(NMe₂) [(dimethylamino)trimethylsilane]", "co-reactant": "H₂O [water]", "series": ["Selective deposition: Zr(NMe₂)₄ [tetrakis(dimethylamido)zirconium], after each inhibitor, on two surfaces. The first is bare TiN(100), and the second is hydroxylated monoclinic ZrO₂(-111), with 4.5 bridging OH per nm²"], "method": "Plane-wave PAW DFT, on periodic slabs. Learned potentials quenched any glass and proposed the poses and paths, and r²SCAN+rVV10 refined the lowest, so it gives the structures, bond lengths and charges. The other functionals' energies are single points on those structures, with hybrids only where the slab has a gap. A lower pose or path may exist, and only a few sorts of first reaction were searched. On a layer those were up to three sorts at what is left of the surface, and one attack on the inhibitor.", "known_errors": "Such calculations failed our test of whether they predict a measured selectivity. A kinetic rule, which we fixed beforehand, turned their energies into a call of growth on one surface, on the other, or with no selectivity. It was right for 22 of 50 published cases (44%), where always saying “no selectivity” is right for 25. Of the 25 selective cases it got 6 and had 3 backwards, and it called 9 of the other 25 selective. Where all the functionals agreed it was right for 19 of 38. On 24 further cases it got 11, as does that same guess. This tests the slabs, the energies and that rule together, and says nothing of any one energy's accuracy. The simpler comparisons of rates that are given here weren't tested themselves, and neither they nor the methods' agreement should be read as a forecast of whether or where a film grows. Each surface is one small, ideal patch, which is taken to stay as it is. A rate is that of the most reactive site that was found, however scarce, so a face with few such sites can seem as reactive as one with many. Steps, grain boundaries, dirt, later reactions, the precursor's decomposition in the gas and the growth of nuclei are left out, so a ratio of first steps' rates isn't a film's selectivity. This method's transition states missed our check against measurements: r²SCAN+rVV10 put 18 of 19, mostly of small molecules on silicon and metals, lower against the gas than experiments do, and was off by 0.38 eV on average (76% of their mean size, or 3.7 decades in a rate at 250 °C), and rev-vdW-DF2 by 0.30 eV (59%). A second check judged r²SCAN+rVV10's mean errors by pass marks that we fixed beforehand. Its measurements are mostly of small molecules, and its desorptions mostly of weakly bound ones, near 200 K. The 55 free-energy barriers to desorption from metals were 22% off, mostly too high, which passes, but is no better than guessing one value for all (rev-vdW-DF2 was 30% off, mostly too low, and misses). Without Au and Ag r²SCAN+rVV10's error is 32%, which would miss. The 31 on bare oxides and graphite were 18% off, which passes (rev-vdW-DF2 was 29% off, and misses). The 20 prefactors of desorption were 1.5 decades off, mostly too high, which only just passes, but is no better than guessing one value for all. The 16 free-energy barriers to a first reaction on metals were 26% off, mostly too low, which misses (rev-vdW-DF2 was 26% off, mostly too low, and misses). The 14 free-energy barriers to a layer's decomposition on metals were 51% off, mostly too high, which misses, and is no better than guessing one value for all (rev-vdW-DF2 was 50% off, and misses). The worst was four times too high, in a perfect layer that left its fragments no free site, and 3 more layers gave no value. The 10 chances that a precursor reacts at a collision were 4.2 decades off, too high in 8, which misses, and is no better than guessing one value for all (rev-vdW-DF2 was 4.0 decades off, too high in 8, and misses). About half of those references are our estimates from the dose that saturates a face, whereas the calculation is for its best site. The 12 chances that H₂ or CH₄ reacts at a collision with a metal were 1.6 decades off, too high in 12, which passes (rev-vdW-DF2 was 1.0 decades off, too high in 10, and passes). The 43 full layers' densities were 27% off, which misses. On metals the outcome was right for 42 of 43 molecules that react on heating, and 18 of 27 that leave whole, which misses. Another 5 of its slowest cases hadn't ended. No rate was checked for a precursor of Mo, Ru or Hf, on a native oxide, or for any precursor on a layer. ", "definitions": "Energies are electronic ones, in eV, with no zero-point term. A binding energy, a top and a reaction energy count from the surface and the molecule apart, and are negative where they lie lower. A reaction's top is its highest saddle, or what stands in for one, and its products may lie higher still. Its barrier is that top above the whole molecule's bound state, as it's given. No barrier was searched between that state and the gas or a path's start, so the desorption barrier is taken as the binding's size. A reaction's values are those of the site where its path was followed, and its product may lie lower at another. A table of the fastest reaction's rates takes each method's own fastest at each temperature. But on a layer each reaction's way in from the gas was followed too, and gives the top where it's the harder step. A layer's loss counts from the intact layer, with any co-reactant apart. It's that of one of the better-held molecules, so a weaker one may go sooner, and the last ones later. A method that has no value for it is given r²SCAN+rVV10's in the fates. Those and the uptakes are a freshly dosed layer's, before any co-reactant. A star marks what is bound to the surface, and ·H a molecule or ligand that has taken up a hydrogen.", "rates": {"about": "Rates are by transition-state theory, from each named method's energies on r²SCAN+rVV10's structures, with a value for each temperature. The spread is the range of the methods' logarithms. rev-vdW-DF2 and optB88-vdW are close kin, so their agreement shows little. Gases are ideal, with their translation, rigid rotation, symmetry number and spin. Calculated vibrations are r²SCAN+rVV10's harmonic ones, of the whole molecule and of the surface's light atoms that it engages. A small imaginary one counts as real, and any under 50 cm⁻¹ is raised to that. Estimated vibrations come from a rule of ours, which turns a gas's rigid motions into soft vibrations and is fitted to calculated ones, so their prefactors are only typical ones. On 919 calculated states, most of them outside that fit, it misses the free energy's thermal part by 12% on average (about 13-fold in a rate at 280 °C), and by far more with bulky ligands, so it's shifted to match a like calculated state where there is one. For a bulky precursor that is bonded or reacting on an insulator's layer, that shift instead comes from fits of ours to how tightly its structure is held, made on about 4,000 calculated states. With each face left out in turn, they miss those states' thermal part by 5% on average (about threefold in a rate at 250 °C). They're less sure in the most crowded states, and at a top that is no saddle. Every site is taken to cover 0.2 nm², to match the calculated one, to ignore its neighbours and to trap each molecule that strikes it while it's empty. Desorption follows from that by detailed balance. “At once” marks a constant over kT/h, about 10¹³ s⁻¹, where this theory fails and no spread is given. A reaction's rate is how fast an unreacted site is converted for good, if that were its only reaction. A product can fall back until its by-product leaves, or until a further step uses it up, which is assumed to take a second. Only the time that a site spends unreacted is counted, so a rate can exceed that step's. A layer's group that leaves as a molecule counts as lost only once it's in the gas. An H atom that splits off an arriving molecule on a metal is assumed not to return. The rate includes the wait for a molecule, so it can't exceed the collisions, and methods that all reach that limit may still differ on the barrier. Tunnelling, other conformers and a weakly bound molecule's free gliding are left out, so the spread isn't the whole error. These are single steps on an ideal face, and not rates of growth.", "celsius": [150, 250, 350], "pressures_Pa": {"precursor": 10, "inhibitor": 100, "co-reactant": 100}}, "surfaces": {"TiN(100)": {"is": "bare TiN(100)", "work_function_eV": {"r²SCAN+rVV10": 2.79}}, "ZrO₂": {"is": "hydroxylated monoclinic ZrO₂(-111), with 4.5 bridging OH per nm²", "note": "Every OH bridges two Zr, whereas half of those on the like face of HfO₂ are terminal, so the two differ in their sites as well as their cation.", "slab's_band_edges_from_the_vacuum_eV": {"r²SCAN+rVV10": {"highest_filled": -6.52, "lowest_empty": -2.09}, "HSE06-D3(BJ)": {"highest_filled": -7.22, "lowest_empty": -1.67}}}}, "precursor_on_the_clean_surfaces": {"TiN(100)": {"cell": "1.16 nm², 104 atoms before the gas, 3×3 k-points and 510 eV", "whole_molecule": {"held_by": "1 bond between its Zr and the face's N and 3 bonds between its N and the face's Ti", "shortest_distances_Å": {"its Zr to the face's N": 2.33, "its N to the face's Ti": 2.27}, "its_most_stretched_bond": "Zr–N, by 8%", "bader_charge_of_the_bound_molecule_e": -0.29, "binding_energy_eV": {"r²SCAN+rVV10": -3.19, "rev-vdW-DF2": -2.66, "optB88-vdW": -2.96, "spread": "0.53 eV (17%)"}, "vibrations": "calculated", "desorption": {"log10_prefactor_per_second_at_250_C": 23.9, "log10_rate_constant_per_second": {"r²SCAN+rVV10": [-12.9, -5.8, -1.1], "rev-vdW-DF2": [-6.6, -0.8, 3.2], "optB88-vdW": [-10.1, -3.6, 0.8], "spread": [6.3, 5.0, 4.3]}}}, "fastest_reaction_by_r²SCAN+rVV10_at_250_C": {"equation": "Zr(NMe₂)₄ → C₈H₂₃N₄Zr* + H*, by C–H scission, on the face's metal atoms", "doubts": ["Some of these results are doubtful; see the notes after them."], "sort": "scission of one of its C–H bonds on the face's metal atoms", "lengths_at_its_top_Å": {"C–H, parting": 1.53}, "bader_charge_of_the_gas's_atoms_at_its_end_e": -1.2, "reaction_energy_eV": {"r²SCAN+rVV10": -3.23, "rev-vdW-DF2": -2.49, "optB88-vdW": -2.82, "spread": "0.74 eV (23%)"}, "vibrations": "calculated", "log10_prefactor_per_second_at_250_C": 12.3, "notes_on_the_results": {"doubts": ["By r²SCAN+rVV10 at 250 °C its H could return within a second, so its rate holds only if that H is carried off.", "On its path the molecule comes near its periodic image, so the values include that contact."]}}, "other_reactions": [{"equation": "Zr(NMe₂)₄ → Zr(NMe₂)₃* + NMe₂*", "doubts": ["Some of these results are doubtful; see the notes after them."], "r²SCAN+rVV10": {"reaction_energy_eV": -2.54}, "notes_on_the_results": {"doubts": ["At 250 °C its product mostly falls back.", "On its path the molecule comes near its periodic image, so the values include that contact."]}}, {"equation": "Zr(NMe₂)₄ → C₈H₂₃N₄Zr* + H*, by C–H scission, with the H going to the face's N", "r²SCAN+rVV10": {"reaction_energy_eV": -2.06}, "notes_on_the_results": {"doubts": ["At 250 °C its product mostly falls back."]}}]}, "ZrO₂": {"cell": "1.33 nm², 126 atoms before the gas, 1×1 k-points and 540 eV", "doubts": ["Some of these results are doubtful; see the notes after them."], "whole_molecule": {"held_by": "2 bonds between its Zr and the face's O, 2 bonds between its N and the face's Zr and 1 hydrogen bond between its N and the face's H", "shortest_distances_Å": {"its Zr to the face's O": 2.18, "its N to the face's Zr": 2.41, "its N to the face's H": 1.94}, "its_most_stretched_bond": "Zr–N, by 14%", "bader_charge_of_the_bound_molecule_e": 0.07, "binding_energy_eV": {"r²SCAN+rVV10": -3.07, "rev-vdW-DF2": -2.44, "optB88-vdW": -2.83, "HSE06-D3(BJ)": -3.25, "ωB97M-V": -3.32, "spread": "0.88 eV (29%)"}, "vibrations": "calculated", "desorption": {"log10_prefactor_per_second_at_250_C": 25.5, "log10_rate_constant_per_second": {"r²SCAN+rVV10": [-9.2, -2.6, 1.9], "rev-vdW-DF2": [-1.7, 3.5, 7.0], "optB88-vdW": [-6.4, -0.2, 3.9], "HSE06-D3(BJ)": [-11.4, -4.3, 0.5], "ωB97M-V": [-12.2, -5.0, -0.1], "spread": [10.5, 8.5, 7.1]}}}, "fastest_reaction_by_r²SCAN+rVV10_at_250_C": {"equation": "O–H* + Zr(NMe₂)₄ → O–Zr(NMe₂)₃* + HNMe₂", "doubts": ["Its top is the highest structure on the lowest way through all that DFT's search calculated, and may be no true saddle.", "Some of these results are doubtful; see the notes after them."], "sort": "exchange of its NMe₂ with the face's O–H", "lengths_at_its_top_Å": {"O–H, parting": 1.18, "H–N, forming": 1.37, "Zr–O, forming": 2.15}, "reaction_energy_with_the_by_product_in_the_gas_eV": {"r²SCAN+rVV10": -3.21, "rev-vdW-DF2": -2.76, "optB88-vdW": -3.01, "HSE06-D3(BJ)": -3.55, "ωB97M-V": -3.41, "spread": "0.79 eV (25%)"}, "desorption_barrier_of_the_by_product_eV": {"r²SCAN+rVV10": 0.7, "rev-vdW-DF2": 0.63, "optB88-vdW": 0.76, "HSE06-D3(BJ)": 0.72, "ωB97M-V": 0.69, "spread": "0.13 eV (19%)"}, "vibrations": "calculated", "log10_prefactor_per_second_at_250_C": 13.0, "notes_on_the_results": {"doubts": ["An approximate top stands in for its transition state, so its rate is rough."]}}, "other_reactions": [{"equation": "Zr(NMe₂)₄ → Zr(NMe₂)₃* + NMe₂*, with further changes of bonds", "doubts": ["Some of these results are doubtful; see the notes after them."], "r²SCAN+rVV10": {"reaction_energy_eV": -4.16}, "notes_on_the_results": {"doubts": ["Another proposed path, which might be lower, came to nothing in DFT.", "Bonds other than its own changed too, and the energies include that.", "A path with a saddle 0.12 eV lower was passed over, for its poorer product or its other stages."]}}], "notes_on_the_results": {"doubts": ["The face has rearranged under the bound molecule, in that 1 of its Zr–O bonds parted. The binding includes that, and no barrier to it was searched for."]}}}, "inhibitor_on_the_clean_surfaces": {"TiN(100)": {"cell": "1.16 nm², 104 atoms before the gas, 3×3 k-points and 510 eV", "whole_molecule": {"held_by": "1 bond between its N and the face's Ti", "shortest_distances_Å": {"its N to the face's Ti": 2.53}, "its_most_stretched_bond": "Si–N, by 3%", "bader_charge_of_the_bound_molecule_e": -0.07, "binding_energy_eV": {"r²SCAN+rVV10": -1.21, "rev-vdW-DF2": -0.98, "optB88-vdW": -1.16, "spread": "0.23 eV (19%)"}, "vibrations": "calculated", "desorption": {"log10_prefactor_per_second_at_250_C": 19.3, "log10_rate_constant_per_second": {"r²SCAN+rVV10": [6.1, 8.7, 10.4], "rev-vdW-DF2": [8.9, 10.9, 12.2], "optB88-vdW": [6.8, 9.2, 10.8], "spread": [2.8, 2.2, 1.8]}}}, "fastest_reaction_by_r²SCAN+rVV10_at_250_C": {"equation": "SiMe₃(NMe₂) → C₅H₁₄NSi* + H*, by C–H scission, on the face's metal atoms", "doubts": ["Some of these results are doubtful; see the notes after them."], "sort": "scission of one of its C–H bonds on the face's metal atoms", "lengths_at_its_top_Å": {"C–H, parting": 1.67}, "bader_charge_of_the_gas's_atoms_at_its_end_e": -1.1, "vibrations": "calculated", "log10_prefactor_per_second_at_250_C": 12.3, "notes_on_the_results": {"doubts": ["By r²SCAN+rVV10 at 250 °C its H could return within a second, so its rate holds only if that H is carried off."]}}, "other_reactions": [{"equation": "SiMe₃(NMe₂) → C₅H₁₄NSi* + H*, by C–H scission, with the H going to the face's N", "notes_on_the_results": {"doubts": ["At 250 °C its product mostly falls back."]}}, {"equation": "SiMe₃(NMe₂) → SiMe₃* + NMe₂*", "notes_on_the_results": {"doubts": ["At 250 °C its product mostly falls back."]}}]}, "ZrO₂": {"cell": "1.33 nm², 126 atoms before the gas, 1×1 k-points and 540 eV", "doubts": ["Some of these results are doubtful; see the notes after them."], "whole_molecule": {"held_by": "1 bond between its N and the face's Zr", "shortest_distances_Å": {"its N to the face's Zr": 2.65}, "its_most_stretched_bond": "Si–N, by 4%", "bader_charge_of_the_bound_molecule_e": 0.03, "binding_energy_eV": {"r²SCAN+rVV10": -1.12, "rev-vdW-DF2": -0.92, "optB88-vdW": -1.16, "HSE06-D3(BJ)": -1.32, "ωB97M-V": -1.22, "spread": "0.40 eV (36%)"}, "vibrations": "calculated", "desorption": {"log10_prefactor_per_second_at_250_C": 19.0, "log10_rate_constant_per_second": {"r²SCAN+rVV10": [7.2, 9.5, 11.0], "rev-vdW-DF2": [9.6, 11.5, 12.7], "optB88-vdW": [6.7, 9.1, 10.7], "HSE06-D3(BJ)": [4.9, 7.6, 9.4], "ωB97M-V": [6.0, 8.5, 10.2], "spread": [4.7, 3.9, 3.3]}}}, "fastest_reaction_by_r²SCAN+rVV10_at_250_C": {"equation": "O–H* + SiMe₃(NMe₂) → O–SiMe₃* + HNMe₂", "sort": "exchange of its NMe₂ with the face's O–H", "lengths_at_its_top_Å": {"O–H, parting": 2.22, "H–N, forming": 1.04, "Si–O, forming": 2.39}, "reaction_energy_with_the_by_product_in_the_gas_eV": {"r²SCAN+rVV10": -1.01, "rev-vdW-DF2": -0.88, "optB88-vdW": -1.02, "HSE06-D3(BJ)": -1.19, "ωB97M-V": -1.05, "spread": "0.31 eV (31%)"}, "desorption_barrier_of_the_by_product_eV": {"r²SCAN+rVV10": 0.47, "rev-vdW-DF2": 0.39, "optB88-vdW": 0.52, "HSE06-D3(BJ)": 0.52, "ωB97M-V": 0.49, "spread": "0.13 eV (28%)"}, "vibrations": "calculated", "log10_prefactor_per_second_at_250_C": 12.2}, "other_reactions": [{"equation": "SiMe₃(NMe₂) → SiMe₃* + NMe₂*", "doubts": ["Some of these results are doubtful; see the notes after them."], "notes_on_the_results": {"doubts": ["At 250 °C its product mostly falls back.", "Its saddle is very loose, or another motion's.", "Its reaction energy is that of a lower form of the product, to which no way was calculated."]}}], "notes_on_the_results": {"doubts": ["The face has rearranged under the bound molecule, in that 1 of its Zr–O bonds parted. The binding includes that, and no barrier to it was searched for."]}}}, "inhibitor_layers": {"TiN(100)": {"form": "a layer of SiC₅H₁₄N from SiMe₃(NMe₂), held by C–Ti and N–Ti bonds (SiMe₃(NMe₂) → SiC₅H₁₄N* + ½ H₂)", "doubts": ["Some of these results are doubtful; see the notes after them."], "molecules_in_the_cell": 4, "molecules_per_nm2": 2.2, "height_Å": 5.5, "bonds_to_the_face": {"C–Ti": {"for_each_molecule": 1.0, "mean_Å": 2.22}, "N–Ti": {"for_each_molecule": 1.0, "mean_Å": 2.41}}, "share_of_the_face_hidden_from_above": 0.92, "widest_opening_from_above_Å": 1.5, "widest_opening_with_one_missing_Å": 5.3, "energy_of_adding_the_first_eV": {"r²SCAN+rVV10": -0.99, "rev-vdW-DF2": -0.67, "optB88-vdW": -0.88, "spread": "0.32 eV (32%)"}, "notes_on_the_results": {"doubts": ["By r²SCAN+rVV10 this form wouldn't be taken up in 100 s at 100 Pa and then stay for a second, between 100 and 300 °C, so the layer may not form.", "The program warned of the cell with 1 molecule (density in vacuum).", "The program warned of the cell with 2 molecules (density in vacuum).", "The program warned of the cell with 3 molecules (density in vacuum).", "The program warned of the cell with 4 molecules (density in vacuum).", "The program warned of the cell with 5 molecules (density in vacuum).", "The program warned of the layer with a hole (density in vacuum)."]}}, "ZrO₂": {"form": "a layer of SiC₃H₉ from SiMe₃(NMe₂), held by Si–O bonds, in place of some of the face's H (SiMe₃(NMe₂) + H* → SiC₃H₉* + C₂H₇N)", "molecules_in_the_cell": 4, "molecules_per_nm2": 3.0, "height_Å": 3.7, "bonds_to_the_face": {"Si–O": {"for_each_molecule": 1.0, "mean_Å": 1.64}}, "share_of_the_face_hidden_from_above": 0.92, "widest_opening_from_above_Å": 1.2, "widest_opening_with_one_missing_Å": 5.7, "face's_protons_left_in_the_cell": {"O–H": 2}, "energy_of_adding_the_first_eV": {"r²SCAN+rVV10": -1.03, "rev-vdW-DF2": -0.87, "optB88-vdW": -1.01, "HSE06-D3(BJ)": -1.18, "ωB97M-V": -1.08, "spread": "0.31 eV (30%)"}, "loss_by_heat": {"equation": "C₃H₉OSi* + H* → C₃H₁₀OSi", "note": "In r²SCAN+rVV10 its top is crossed far faster than this, and the rate is set by the escape of what leaves.", "reaction_energy_with_the_by_product_adsorbed_eV": {"r²SCAN+rVV10": 0.59, "rev-vdW-DF2": 0.46, "optB88-vdW": 0.47, "HSE06-D3(BJ)": 0.58, "ωB97M-V": 0.67, "spread": "0.21 eV (36%)"}, "reaction_energy_with_the_by_product_in_the_gas_eV": {"r²SCAN+rVV10": 2.0, "rev-vdW-DF2": 1.71, "optB88-vdW": 1.99, "HSE06-D3(BJ)": 2.18, "ωB97M-V": 2.18, "spread": "0.47 eV (24%)"}, "vibrations": "calculated", "log10_rate_per_molecule_per_second": {"r²SCAN+rVV10": [-4.1, 0.2, 3.1], "rev-vdW-DF2": [-0.7, 3.0, 5.5], "optB88-vdW": [-4.1, 0.2, 3.2], "HSE06-D3(BJ)": [-6.3, -1.6, 1.6], "ωB97M-V": [-6.3, -1.6, 1.6], "spread": [5.6, 4.6, 3.9]}, "notes_on_the_results": {"doubts": ["The step C₃H₉OSi* + H* → C₃H₁₀OSi uses up a cell's 2 remaining acidic H, so by itself it can take at most 2 of its 4 molecules, and only thins the layer."]}}, "loss_by_H₂O": {"equation": "C₃H₉OSi* + H₂O → C₃H₁₀OSi + OH*", "doubts": ["Some of these results are doubtful; see the notes after them."], "reaction_energy_with_the_by_product_in_the_gas_eV": {"r²SCAN+rVV10": 0.72, "rev-vdW-DF2": 0.62, "optB88-vdW": 0.83, "HSE06-D3(BJ)": 0.94, "ωB97M-V": 0.86, "spread": "0.32 eV (44%)"}, "vibrations": "calculated", "log10_rate_per_molecule_per_second": {"r²SCAN+rVV10": [-0.1, 1.0, 1.1], "rev-vdW-DF2": [-0.6, -0.3, -0.1], "optB88-vdW": [-1.4, -0.2, 0.1], "HSE06-D3(BJ)": [-2.7, -0.9, -0.3], "ωB97M-V": [-1.8, -0.2, 0.2], "spread": [2.6, 1.9, 1.4]}, "notes_on_the_results": {"doubts": ["A stretch of its way has no located saddle, and a higher one may lie there."]}}}}, "precursor_on_a_full_layer": {"TiN(100)": "It wasn't calculated, since this layer isn't shown to stay at any of these temperatures, by any of the methods.", "ZrO₂": {"note": "These take the layer as given, though r²SCAN+rVV10 doesn't show it to stay at 250 or 350 °C.", "cell": "1.33 nm², with 174 atoms in the slab and its layer, 1×1 k-points and a cutoff of 540 eV", "whole_molecule": {"held_by": "no bond or hydrogen bond, going by distances", "shortest_distances_Å": {"its Zr to an inhibitor's H": 3.3}, "height_of_its_Zr_above_the_undisturbed_layer's_highest_heavy_atom_Å": 3.1, "bader_charge_of_the_bound_molecule_e": 0.02, "binding_energy_eV": {"r²SCAN+rVV10": -0.71, "rev-vdW-DF2": -0.63, "optB88-vdW": -0.93, "HSE06-D3(BJ)": -0.8, "ωB97M-V": -0.8, "spread": "0.30 eV (42%)"}, "vibrations": "estimated", "desorption": {"log10_rate_constant_per_second": {"r²SCAN+rVV10": [11.8, "at once", "at once"], "rev-vdW-DF2": [12.8, "at once", "at once"], "optB88-vdW": [9.2, 11.1, 12.3], "HSE06-D3(BJ)": [10.8, 12.4, "at once"], "ωB97M-V": [10.7, 12.3, "at once"], "spread": [3.6, null, null]}}}, "other_reactions": [{"equation": "O–H* + Zr(NMe₂)₄ → O–Zr(NMe₂)₃* + HNMe₂", "doubts": ["Its way in between the inhibitors wasn't followed all the way from the gas, and may have a higher point.", "Some of these results are doubtful; see the notes after them."], "r²SCAN+rVV10": {"reaction_energy_with_the_by_product_in_the_gas_eV": 1.38}, "notes_on_the_results": {"doubts": ["It rises to its products, with no saddle.", "Other bonds changed too, or an inhibitor was pushed up, and the energies include that."]}}]}}, "precursor_on_a_layer_with_one_molecule_missing": {"TiN(100)": "It wasn't calculated, since this layer isn't shown to stay at any of these temperatures, by any of the methods.", "ZrO₂": {"note": "These take the layer as given, though r²SCAN+rVV10 doesn't show it to stay at 250 or 350 °C.", "cell": "1.33 nm², with 162 atoms in the slab and its layer, 1×1 k-points and a cutoff of 540 eV", "doubts": ["Some of these results are doubtful; see the notes after them."], "whole_molecule": {"held_by": "bonding of its Zr to the face's O, bonding of its N to the face's Zr and bonding of its C to the face's Zr", "shortest_distances_Å": {"its C to the face's Zr": 2.8, "its N to the face's Zr": 2.34, "its Zr to the face's O": 2.21}, "height_of_its_Zr_above_the_undisturbed_layer's_highest_heavy_atom_Å": -0.6, "bader_charge_of_the_bound_molecule_e": 0.09, "binding_energy_eV": {"r²SCAN+rVV10": -1.22, "rev-vdW-DF2": -0.73, "optB88-vdW": -1.23, "HSE06-D3(BJ)": -1.34, "ωB97M-V": -1.48, "spread": "0.75 eV (61%)"}, "vibrations": "estimated", "desorption": {"log10_rate_constant_per_second": {"r²SCAN+rVV10": [11.1, "at once", "at once"], "rev-vdW-DF2": ["at once", "at once", "at once"], "optB88-vdW": [11.0, "at once", "at once"], "HSE06-D3(BJ)": [9.6, 12.4, "at once"], "ωB97M-V": [8.0, 11.1, "at once"]}}}, "fastest_reaction_by_r²SCAN+rVV10_at_250_C": {"equation": "O–H* + Zr(NMe₂)₄ → O–Zr(NMe₂)₃* + HNMe₂", "doubts": ["Some of these results are doubtful; see the notes after them."], "sort": "exchange of its NMe₂ with the face's O–H", "lengths_at_its_top_Å": {"O–H, parting": 0.99, "H–N, forming": 1.81, "Zr–O, forming": 2.21}, "reaction_energy_with_the_by_product_in_the_gas_eV": {"r²SCAN+rVV10": -1.02, "rev-vdW-DF2": -0.81, "optB88-vdW": -1.17, "HSE06-D3(BJ)": -1.34, "ωB97M-V": -1.19, "spread": "0.53 eV (52%)"}, "desorption_barrier_of_the_by_product_eV": {"r²SCAN+rVV10": 0.78, "rev-vdW-DF2": 0.63, "optB88-vdW": 0.78, "HSE06-D3(BJ)": 0.69, "ωB97M-V": 0.89, "spread": "0.26 eV (33%)"}, "vibrations": "calculated and estimated", "log10_prefactor_per_second_at_250_C": 14.3, "notes_on_the_results": {"doubts": ["Its saddle wasn't followed down to the reactants and the products.", "Other bonds changed too, or an inhibitor was pushed up, and the energies include that."]}}, "other_reactions": [{"doubts": ["Its top is a structure with a sum of its reacting bonds' lengths held where, in DFT's own scan along that, the force on its spring changed sign.", "Some of these results are doubtful; see the notes after them."], "r²SCAN+rVV10": {"reaction_energy_eV": -1.58}, "notes_on_the_results": {"doubts": ["Its top is a constrained structure, and no saddle.", "At 250 °C its product mostly falls back.", "Other bonds changed too, or an inhibitor was pushed up, and the energies include that."]}}], "notes_on_the_results": {"doubts": ["Other bonds changed too, or an inhibitor was pushed up, and the energies include that."]}}}, "comparison": {"about": "These are calculated steps on ideal slabs, and no forecast of whether or where a film grows, even where the methods agree. A rule that we built on such steps called 22 of 50 published cases of selective deposition rightly (44%), where always saying “no selectivity” gets 25. What follows comes from the same states as the rates above. The precursor's uptake is how often an empty site gains it for at least a second. Where the bound molecule stays that long, every collision is assumed to count, less any that a calculated saddle before that state turns back. Otherwise it's the collisions times the chance of its likeliest reaction that leaves its central atom there. It has a range where a product can fall back or carry that atom off, or where the whole molecule, if it ignored its neighbours, would fill most sites but leaves within a second, as the further step that uses that state up takes a second or no time. Where r²SCAN+rVV10 has a by-product leave within that second, its calculated exit is the further step, and gives no range. By our own criterion the inhibitor stays where a lone molecule takes the layer's form within 100 s at 100 Pa, and then can't return to the gas within a second. A form that loses an H to a metal, or an acidic one to a bare metallic nitride's N or a metal's adsorbed O (whose hop to the metal is assumed), stays instead unless it's over 0.2 eV uphill in free energy, with that H adsorbed or gone as H₂ at 0.1 Pa, and always where we lack the H's energy. The layer is then taken to be complete, unless heat removes one of its molecules, or takes one over the top of a scission on a metal (other than a β hydrogen's), within a second, which may only thin it, and the precursor then has no rate. Nor has it where a form that wouldn't last crosses such a top, or loses one of two fragments other than H, sooner than it returns to the gas. Otherwise, where no form stays the surface is taken to be clean, though a few molecules may still break there, and where only another form does, whose layer wasn't calculated, the precursor has no rate. A layer is full by our own cut-off on what a further molecule gains, and a missing molecule's site is as it was before the inhibitor came. Further bonds, cross-links and reactions of a molecule's leftover ligands are left out, and only a few sorts of loss were searched. A form that has given off a by-product is assumed not to return, though on a hydroxylated oxide it might, by taking a neighbouring OH's proton.", "the_inhibitor's_fate": {"TiN(100)": {"r²SCAN+rVV10": ["reacts too slowly to stay", "reacts too slowly to stay", "reacts too slowly to stay"], "rev-vdW-DF2": ["reacts too slowly to stay", "reacts too slowly to stay", "reacts too slowly to stay"], "optB88-vdW": ["reacts too slowly to stay", "reacts too slowly to stay", "reacts too slowly to stay"]}, "ZrO₂": {"r²SCAN+rVV10": ["stays", "is thinned by heat", "is thinned by heat"], "rev-vdW-DF2": ["stays", "is thinned by heat", "is thinned by heat"], "optB88-vdW": ["stays", "is thinned by heat", "is thinned by heat"], "HSE06-D3(BJ)": ["stays", "stays", "is thinned by heat"], "ωB97M-V": ["stays", "stays", "is thinned by heat"]}}, "log10_of_the_precursor's_uptake_on_TiN(100)_over_that_on_ZrO₂": {"without the inhibitor": {"r²SCAN+rVV10": [0.0, 0.0, 0.0], "rev-vdW-DF2": [0.0, 0.0, 0.0], "optB88-vdW": [0.0, 0.0, 0.0], "spread": [0.0, 0.0, 0.0]}}, "at_250_C": {"the inhibitor": "By r²SCAN+rVV10, on TiN(100) the inhibitor reacts too slowly to stay, and on ZrO₂ it is thinned by heat. On TiN(100) the inhibitor would react in about 10^4.5 s, so a longer dose or a slightly lower barrier would leave some of it. On ZrO₂ heat removes a better-held molecule of the layer in about 10^0 s (C₃H₉OSi* + H* → C₃H₁₀OSi, +2.0 eV), but that uses up the acidic H, and so only thins it. What that leaves can differ from the calculated gap. On ZrO₂ H₂O removes a better-held molecule of the layer in very roughly 10^-1 s (C₃H₉OSi* + H₂O → C₃H₁₀OSi + OH*, +0.7 eV). What that leaves can differ from the calculated gap. By HSE06-D3(BJ) and ωB97M-V, on ZrO₂ it stays.", "without the inhibitor": "By r²SCAN+rVV10, on TiN(100) the precursor binds by 3.2 eV and stays, and is assumed to be taken up at every collision, which is an upper limit, as any barrier on its way in is left out. On ZrO₂ the precursor binds by 3.1 eV and stays, and is assumed to be taken up at every collision, which is an upper limit, as any barrier on its way in is left out. On ZrO₂ the face has to rearrange to reach its bound state. Its calculated uptake is within tenfold on the two by all 3 methods. It's over 1 s⁻¹ on both by all 3 methods."}}, "run_times": {"about": "Measured hours of all the calculations that this pair draws on, most of which other records share. A card is a GPU.", "programs": ["dft", "dft", "PET-MAD-S 1.6.0", "simple-dftd3 1.7"], "r²SCAN+rVV10": {"core_hours": 1382.45}, "rev-vdW-DF2": {"core_hours": 85.48}, "optB88-vdW": {"core_hours": 94.21}, "HSE06-D3(BJ)": {"core_hours": 134.27, "card_hours": 0.19}, "ωB97M-V": {"core_hours": 306.22, "card_hours": 0.47}, "searches, and other runs": {"core_hours": 829.71, "card_hours": 0.32}}}